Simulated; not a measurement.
{"formula": "GdYAgIn", "space_group": "F-43m", "property": "Mössbauer parameters", "of": {"nucleus": "155Gd"}, "method": {"name": "r²SCAN", "program": "dft", "known_error": "In our tests its isomer shifts missed 17 measured ones by 0.02 mm/s on average, of a range of 0.7."}, "notes": ["The parameters are for atoms at rest. Velocities are for the γ ray of 86.5 keV. The coupling is eQVzz, for the ground level's tabulated quadrupole moment Q of +1270 mb (Stone, IAEA, INDC(NDS)-0833, 2021).", "The isomer shift is against a source in SmPd₃, from the density at the nucleus by a straight line that is fitted to the measured shifts of 17 sites. Thirteen of those sites are in closely related silicides, and none is in an oxide. In our tests on three metals, Vzz was 0.4 to 1.6 times the measured one.", "Spin–orbit coupling is left out, which can move the gradients at and beside Gd and In. In our tests it moved some heavy elements' by next to nothing, and Bi's in Bi₂Se₃ by over half.", "The gradients are those of the magnetic state, whose order, uneven filling of the orbitals or slight distortion can give a site a gradient or an asymmetry that the structure's symmetry forbids.", "The remaining notes are on the crystal's structure and ground state.", "r²SCAN can choose the wrong magnetic order in a metal."], "caution": "The crystal's structure or ground state is in some doubt; see the notes after the results.", "values": {"sites": {"Gd": {"isomer_shift_mm_per_s": 0.35, "quadrupole_coupling_mm_per_s": 1.36, "Vzz_1e21_V_per_m2": 3.1, "asymmetry": 0, "Vzz_axis": "along ⟨100⟩"}}}, "structure": {"cell": {"a": 7.442}, "sites": [["Gd", "4a", 0, 0, 0], ["Y", "4b", 0.5, 0.5, 0.5], ["Ag", "4c", 0.25, 0.25, 0.25], ["In", "4d", 0.75, 0.75, 0.75]], "relaxed_in": "r²SCAN", "starting_structure": "a calculated one from the Alexandria database"}, "ground_state": {"method": "r²SCAN", "program": "dft", "energy_above_hull_meV_per_atom": 5, "magnetic_order": "antiferromagnetic"}, "notes_on_the_results": {"notes": ["No hyperfine field is given, since in our tests at Eu and Gd its contact part was 3 to 8 times the whole measured field.", "The structure's symmetry would allow no gradient at Gd, but the magnetic order, or a distortion too slight to be shown, breaks that symmetry.", "The remaining notes are on the crystal's structure and ground state.", "In its magnetic order, a distortion strains the crystal by up to 0.9%, which is averaged out in the structure that is given."]}, "run_times": {"this_property": ["r²SCAN single point with electric field gradients, 2 runs (8 atoms, spin-polarised): 42 s (864 k-points) and 2.0 min (1,936 k-points) on 16 vCPUs (Intel Xeon)."]}}